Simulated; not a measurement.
{"material": "5 layers of BN, stacked as Ab Bc Ca Ac Ba", "series": ["5 layers of BN: the stacking changes"], "method": "Plane-wave PAW DFT in VASP, with static nuclei and a dipole correction, for a free-standing stack. It's relaxed in r²SCAN+rVV10 at 550 eV and 15×15 k-points, and again in each of rev-vdW-DF2, optB86b-vdW and LDA, on that method's own lattice. The lattice is the lone layer's. HSE06-D3(BJ) gives single points on the r²SCAN+rVV10 structures, at 450 eV and 12×12 k-points. Levels are generalised Kohn–Sham ones, on the mesh and the lines of symmetry, or for HSE06 on its mesh and at the main method's edges and valleys. Spin–orbit coupling is left out unless it's named, and starts with spin were tried in r²SCAN+rVV10. Each layer's type of structure is assumed, and it may never have been made in that form. The stacking is chosen, and keeps its threefold symmetry. It needn't be the lowest. The FFT grids are set by hand, so that compared runs share them, and VASP warns wherever one is under its accurate size.", "definitions": "A stacking's letters are its planes' sites from the bottom, with capitals for the anions and a space between layers. Two layers are parallel if the sites run the same way from the first plane of each to its second. The binding energy is against the layers alone on the same lattice, per area of one interface, and a spacing is between the facing planes of atoms. The potential's step is the electrostatic potential in the vacuum above less that below, and so is positive where the dipole points up. An electron's vacuum level is that much higher below than above. The polarisation is the dipole per area, which is ε₀ times the step. The moved electrons are those that cross the middle of a gap as the layers are put together.", "known_errors": ["Against measurements, r²SCAN+rVV10's mean absolute error, as a share of their mean, is 16% for the steps of BN's and four dichalcogenides' parallel stacks of 2 to 6 layers (chiefly Wang et al., arXiv:2108.07659, and Cao et al., arXiv:2407.20303; 14 values, mostly too low; 18% in changes between like cases, with 13 of 16 the right way; mark met); 0.3% for hexagonal layers' lattice constants, against their bulk crystals' (11 values, mostly too high; 2.2% in changes between like cases, with 53 of 53 the right way; mark met); 1.6% for the distances between layers' middles, against their bulk crystals' (13 values, mostly too high; 3.4% in changes between like cases, with 67 of 67 the right way; mark met). The marks are our own, and were set beforehand.", "r²SCAN+rVV10's steps are 10% off measured ones in bilayers and 20% in thicker stacks, for BN and dichalcogenides. It puts MoS₂'s above those of WS₂, MoSe₂ and WSe₂, where the one study of all four puts it lowest.", "The LDA has no long-range dispersion. Its binding energies in an early sample of bilayers differ from r²SCAN+rVV10's by 34% (144 cases, mostly below, and 50% at worst).", "Band edges and gaps weren't checked against measurements. These methods' gaps, HSE06's included, are usually under a free layer's quasiparticle gap."], "layers": [{"layer": "BN", "structure": "a flat honeycomb", "r²SCAN+rVV10": {"own_lattice_constant_A": 2.498, "strain_percent": 0.0, "size_of_its_own_step_V": 0.0}}], "each_layer_against_the_one_below": ["parallel", "parallel", "antiparallel", "parallel"], "lattice_constant_A": {"r²SCAN+rVV10": 2.498, "rev-vdW-DF2": 2.509, "optB86b-vdW": 2.51, "LDA": 2.489}, "binding_energy_meV_per_A2": {"r²SCAN+rVV10": 21.46, "LDA": 10.19}, "spacings_from_the_bottom_A": {"r²SCAN+rVV10": [3.277, 3.265, 3.276, 3.278], "rev-vdW-DF2": [3.272, 3.262, 3.279, 3.273], "optB86b-vdW": [3.259, 3.251, 3.268, 3.26], "LDA": [3.228, 3.234, 3.26, 3.229]}, "potential's_step_mV": {"r²SCAN+rVV10": 124.1, "rev-vdW-DF2": 141.5, "optB86b-vdW": 146.0, "LDA": 147.5, "HSE06-D3(BJ)": 117.6}, "methods_agree_on_its_sign": "yes", "polarisation_pC_per_m": {"r²SCAN+rVV10": 1.099, "rev-vdW-DF2": 1.253, "optB86b-vdW": 1.293, "LDA": 1.306, "HSE06-D3(BJ)": 1.041}, "rise_of_the_mean_potential_at_the_atoms_from_each_layer_to_the_next_mV": {"r²SCAN+rVV10": [143.0, 125.1, -1.8, -142.2], "rev-vdW-DF2": [162.8, 141.0, -1.5, -160.8], "rev-vdW-DF2 with spin–orbit coupling": [162.8, 141.0, -1.5, -160.8], "optB86b-vdW": [163.1, 145.1, -1.2, -161.0], "LDA": [163.3, 145.3, -0.1, -160.9], "HSE06": [133.2, 117.5, -1.3, -131.3]}, "electrons_moved_up_across_each_gap_1e12_per_cm2": {"r²SCAN+rVV10": [-3.27, -3.24, 0.01, 3.29]}, "gap_eV": {"r²SCAN+rVV10": 4.595, "rev-vdW-DF2": 3.95, "rev-vdW-DF2 with spin–orbit coupling": 3.95, "optB86b-vdW": 3.958, "LDA": 3.816, "HSE06": 5.342}, "valence_and_conduction_edges_against_the_vacuum_above_eV": {"r²SCAN+rVV10": [-5.969, -1.375], "rev-vdW-DF2": [-5.897, -1.946], "rev-vdW-DF2 with spin–orbit coupling": [-5.897, -1.946], "optB86b-vdW": [-5.862, -1.903], "LDA": [-5.989, -2.173], "HSE06": [-6.506, -1.164]}, "their_places": {"r²SCAN+rVV10": ["K, with 100%, 0%, 0%, 0% and 0% on the layers from the bottom", "M, with 3%, 15%, 40%, 34% and 8% on the layers from the bottom"], "rev-vdW-DF2 with spin–orbit coupling": ["K, with 100%, 0%, 0%, 0% and 0% on the layers from the bottom", "M, with 2%, 13%, 41%, 36% and 8% on the layers from the bottom"], "HSE06": ["K, with 100%, 0%, 0%, 0% and 0% on the layers from the bottom", "M, with 3%, 15%, 39%, 34% and 8% on the layers from the bottom"]}, "r²SCAN+rVV10_structure": {"cell_A": [[2.1632, -1.2489, 0.0], [2.1632, 1.2489, 0.0], [0.0, 0.0, 27.0]], "fractional_positions": {"N": "0.0000 0.0000 0.2575; 0.3333 0.3333 0.3789; 0.6667 0.6667 0.4998; 0.0000 0.0000 0.6212; 0.3333 0.3333 0.7426", "B": "0.3333 0.3333 0.2576; 0.6667 0.6667 0.3789; 0.0000 0.0000 0.4998; 0.6667 0.6667 0.6211; 0.0000 0.0000 0.7425"}}, "run_times": ["r²SCAN+rVV10 relaxation in VASP, 3 runs (2 atoms): 38 to 86 s each on 8 vCPUs (AMD EPYC).", "r²SCAN+rVV10 relaxation in VASP (10 atoms): 614 s on 16 vCPUs (AMD EPYC).", "r²SCAN+rVV10 single point and bands in VASP (10 atoms): 124 s on 32 vCPUs (AMD EPYC).", "rev-vdW-DF2 relaxation in VASP, 3 runs (2 to 10 atoms): 40 to 540 s each on 8 vCPUs (AMD EPYC).", "rev-vdW-DF2 single point and bands in VASP (10 atoms): 93 s on 16 vCPUs (AMD EPYC).", "rev-vdW-DF2 single point and bands with spin–orbit coupling in VASP (10 atoms): 439 s on 32 vCPUs (AMD EPYC).", "optB86b-vdW relaxation in VASP, 3 runs (2 to 10 atoms): 53 to 488 s each on 8 vCPUs (AMD EPYC, Intel Xeon).", "optB86b-vdW single point and bands in VASP (10 atoms): 125 s on 16 vCPUs (AMD EPYC).", "LDA relaxation in VASP, 3 runs (2 to 10 atoms): 17 to 190 s each on 8 vCPUs (AMD EPYC, Intel Xeon).", "LDA single point and bands in VASP (10 atoms): 74 s on 16 vCPUs (AMD EPYC).", "r²SCAN+rVV10 single points with spin in VASP (10 atoms): 591 s on 16 vCPUs (AMD EPYC).", "r²SCAN+rVV10 single points of the layers, together and alone, in VASP (10 atoms): 340 s on 16 vCPUs (AMD EPYC).", "HSE06-D3(BJ) single point in VASP (10 atoms): 656 s on 32 vCPUs (AMD EPYC)."]}